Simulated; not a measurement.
{"formula": "Tb3Ir2Ge3", "space_group": "Cmcm", "property": "orbital make-up of the electronic states", "method": {"name": "r²SCAN, with Löwdin's projections of the states", "program": "our DFT code", "known_error": "In our tests on 61 crystals, our DFT code and VASP agreed within 0.05 eV on a centre and 1 point on a share nine times in ten, but another choice of orbitals often changes a share by 10 to 60% of itself, and typically moves a centre by 0.1 eV, or by 0.3 for an early metal's d and 0.7 for a metal's p."}, "notes": ["Our DFT code projects the states on free atoms' orbitals, made orthogonal by Löwdin's method, and our own script averages over energy, so counts and shares are approximate.", "A shell's centre is the mean energy of the middle 80% of its filled states, over all its element's atoms, and its marks are the means around their 10% and 90% points. Its count includes its share of the bonds, so a formally empty shell has one too.", "Energies are from the Fermi level, and states are counted down to −12 eV, or −17 for Tb 5d, Ge 4s and Ge 4p. A shell may have gaps between its marks, so its centre is a mean and needn't be a level. Weight in a distant band can pull a mark far out, and the centre too.", "Densities of states are of both spins, and are converged to about 5%, except beside narrow peaks and in dips. Those at the Fermi level are averaged over about 0.1 eV, so beside a steep edge they take in its tail.", "The rest of the states lies in shells that aren't named, such as most elements' outer s, or in no orbital, as between the atoms. Most metals' empty p shells aren't projected on, so their neighbours' counts and shares take in part of that weight.", "The d shell of Tb is wide enough to take in part of the neighbours' states, so its weight in the filled states and at the Fermi level can be too high.", "These states are calculated without spin–orbit coupling, which would split Ir 5d.", "The remaining notes are on the crystal's structure and ground state.", "Tb is calculated as trivalent, with its 4f electrons held in the core, so their moment and levels are left out. Its PAW file is pslibrary's, regenerated with an added f projector that was set by agreement with VASP.", "The ground state's values with spin–orbit coupling are our DFT code's without it, plus the changes that VASP finds in r²SCAN, since our DFT code can't add it with our PAW files that hold 4f electrons in the core."], "values": {"filled_shells": {"Tb 5d": {"electrons_per_atom": 2.1, "centre_eV": -2.6, "lower_mark_eV": -7.4, "upper_mark_eV": -0.4}, "Ir 5d": {"electrons_per_atom": 8.1, "centre_eV": -2.79, "lower_mark_eV": -4.6, "upper_mark_eV": -1.1}, "Ge 4s": {"electrons_per_atom": 1.4, "centre_eV": -9.03, "lower_mark_eV": -10.5, "upper_mark_eV": -4.6}, "Ge 4p": {"electrons_per_atom": 2.9, "centre_eV": -3.13, "lower_mark_eV": -5.5, "upper_mark_eV": -0.7}}, "states_at_the_fermi_level_per_eV_per_atom": 0.39, "mean_states_per_eV_per_atom_in_ranges_from_the_fermi_level": {"−1.5 to 0 eV": 0.63, "−0.3 to 0 eV": 0.42, "0 to 0.3 eV": 0.48, "0 to 1.5 eV": 0.48}, "shares_at_the_fermi_level_percent": {"Tb 5d": 37, "Ir 5d": 27, "Ge 4p": 27, "Ge 4s": 2, "the rest": 7}, "states_at_the_fermi_level_per_eV_per_atom_of_its_element": {"Tb 5d": 0.39, "Ir 5d": 0.43, "Ge 4s": 0.016, "Ge 4p": 0.28}}, "structure": {"cell": {"a": 4.298, "b": 10.496, "c": 14.32}, "sites": [["Tb", "4c", 0, 0.1414, 0.25], ["Tb", "8f", 0, 0.4149, 0.1098], ["Ir", "8f", 0, 0.3001, 0.6022], ["Ge", "4c", 0, 0.8414, 0.25], ["Ge", "8f", 0, 0.1254, 0.0353]], "relaxed_in": "r²SCAN", "starting_structure": "a calculated one from the Materials Project"}, "ground_state": {"method": "r²SCAN", "program": "our DFT code", "energy_above_hull_meV_per_atom": 3, "magnetic_order_without_4f_moments": "none"}, "notes_on_the_results": {"notes": ["Within 1.5 eV of the Fermi level the density of states, per eV and atom and averaged over about 0.1 eV, is highest (0.82) at +1.40 eV. Within 1.5 eV of the Fermi level it is lowest (0.33) at +0.55 eV."]}, "run_times": {"this_property": ["Our DFT code, r²SCAN single point with density of states (16 atoms, 243 k-points, 1,445-point k-mesh for the density of states): 77 s on 16 vCPUs (AMD EPYC)."]}}